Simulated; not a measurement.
{"formula": "CsAgBr2", "space_group": "Cmcm", "property": "relaxed structure and formation energy", "method": {"name": "r²SCAN+rVV10", "program": "dft", "known_error": "On compounds with a large volume per atom in our tests, it missed measured formation enthalpies by 0.06 eV per atom and volumes by 1.7% on average. Its competing phases and elements may have used any of our builds. Put on one zero, their energies agreed within 0.13 meV per atom in nine of ten, but about one magnetic run in fifty ended in another state."}, "notes": ["A learned potential took the relaxation's first steps, and DFT finished it. No distortion of lower symmetry was looked for, except any that an order of spins or orbitals brings, so the crystal may be unstable against one.", "The hull is built from a list of measured and predicted phases of these elements, in the same method. Most of those were relaxed by a learned potential and then loosely by DFT, which in a few left the potential's cell as it was.", "In our tests the cohesive energies of 22 transition metals missed by 0.4 eV per atom on average, and a compound carries its elements' errors in proportion.", "A label such as Br1 counts that element's sites, in the structure's order.", "The formation energy is relative to bcc Cs, fcc Ag and solid Br₂.", "r²SCAN+rVV10 puts Cu's and Ag's filled d levels too high, so such a compound's gap is typically 1 to 2 eV too narrow, and can close."], "structure": {"cell": {"a": 4.55, "b": 19.897, "c": 5.836}, "sites": [["Cs", "4c", 0, 0.0842, 0.25], ["Ag", "4c", 0, 0.2999, 0.25], ["Br", "4c", 0, 0.4324, 0.25], ["Br", "4c", 0, 0.7239, 0.25]], "relaxed_in": "r²SCAN+rVV10", "before_relaxation": {"source": "a measured one from the Crystallography Open Database", "space_group": "Cmcm", "cell": {"a": 4.577, "b": 19.9, "c": 5.949}, "sites": [["Cs", "4c", 0, 0.083, 0.25], ["Ag", "4c", 0, 0.3, 0.25], ["Br", "4c", 0, 0.429, 0.25], ["Br", "4c", 0, 0.72, 0.25]]}}, "values": {"formation_energy_eV_per_atom": -1.254, "energy_above_hull_meV_per_atom": 0, "cohesive_energy_eV_per_atom": 2.98, "band_gap_eV": 2.52, "gap_is_direct": false, "least_direct_gap_eV": 2.97, "density_g_per_cm3": 5.04, "volume_Å3_per_atom": 33.02, "magnetic_order": "none", "dimensions_of_bonding": 3, "is_polar": false, "nearest_neighbours_Å": {"Ag–Br": 2.64, "Cs–Br": 3.59}, "neighbours": {"Cs": "8 Br (2 at 3.59, 4 at 3.72 and 2 at 3.78 Å) [CsBr₈ cube]", "Ag": "5 Br (1 at 2.64, 2 at 2.73 and 2 at 2.96 Å) [AgBr₅ trigonal bipyramid]", "Br1": "1 Ag at 2.64 Å and 6 Cs (4 at 3.72 and 2 at 3.78 Å)", "Br2": "4 Ag (2 at 2.73 and 2 at 2.96 Å) and 2 Cs at 3.59 Å"}, "lowest_mixture_of_other_formulas": [{"formula": "AgBr", "space_group": "Fm-3m", "share_of_atoms": 0.5, "formation_energy_eV_per_atom": -0.436, "structure_is_from": "the Materials Project"}, {"formula": "CsBr", "space_group": "Pm-3m", "share_of_atoms": 0.5, "formation_energy_eV_per_atom": -2.06, "structure_is_from": "the Materials Project"}], "energy_above_that_mixture_meV_per_atom": -6}, "measured": ["Measured at an unlisted temperature: a = 4.577 Å, b = 19.900 Å and c = 5.949 Å (Gaebell and Meyer, Zeitschrift für anorganische und allgemeine Chemie, 1984; COD 1509157). The relaxed volume is 2.5% smaller. In the measured cell, the relaxed fractional coordinates put every atom within 0.08 Å of its measured place.", "Measured: volume 33.86 Å³/atom (diffraction)."], "notes_on_the_results": {"notes": ["Through its 5 Br, Ag shares edges with 4 Ag, and corners with 4 Ag (Ag–Br–Ag 113 to 162°). That count leaves out Cs.", "Another structure of this formula, one from the Materials Project in space group P4/nmm, lies 3 meV per atom above the crystal, which counts as a tie, and its volume is about 6% larger.", "The relaxed crystal is itself among the listed phases, one from the Materials Project, and the Materials Project or the COD lists a sample in its space group.", "No moments survive from a start with parallel spins.", "The band gap is indirect, from a point near k = (0.47, 0, 0.5) to Γ. The least direct gap lies at Γ. Here k is in the reciprocal axes of the conventional cell."]}, "run_times": {"relaxation_and_ground_state": ["r²SCAN+rVV10 single point, 2 runs (8 atoms): 10 s (36 k-points, spin-polarised) and 13 s (189 k-points) on 4 vCPUs (AMD EPYC).", "r²SCAN+rVV10 relaxation (8 atoms, 36 k-points, 5 steps): 13 s on 4 vCPUs (AMD EPYC).", "r²SCAN+rVV10 single point with band energies (8 atoms, 36 k-points, bands at 73 k-points): 6 s on 16 vCPUs (AMD EPYC).", "r²SCAN+rVV10 single point with band energies (8 atoms, 36 k-points, bands at 11 k-points): 9 s on 4 vCPUs (AMD EPYC).", "Together these used 4.6 vCPU-minutes."]}}